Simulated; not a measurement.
{"formula": "Sc5Zn2Te", "space_group": "I4/mcm", "property": "magnetic ordering temperature, exchange couplings and magnons", "method": {"name": "r²SCAN linear response, with a classical Monte Carlo", "program": "The DFT code and UppASD 6.0.2"}, "notes": ["The spins are turned slightly, with all the electrons free to relax, and the energy is mapped on E = −Σ J e·e over pairs of unit vectors, so a positive J favours parallel spins.", "The Curie–Weiss temperature is much rougher than an ordering temperature, and can have the wrong sign where couplings compete.", "A coupling's neighbours are the number of such pairs that an atom of its first site has, on average.", "An element's sites are numbered as they come in the structure.", "The values leave out spin–orbit coupling."], "caution": "Some of these results are doubtful; see the notes after them.", "structure": {"cell": {"a": 7.576, "c": 11.838}, "sites": [["Sc", "4c", 0, 0, 0], ["Sc", "16l", 0.1542, 0.6542, 0.1431], ["Zn", "8h", 0.3608, 0.8608, 0], ["Te", "4a", 0, 0, 0.25]], "relaxed_in": "r²SCAN", "starting_structure": "a calculated one from the Alexandria database"}, "values": {"curie_temperature_K": 119, "mean_field_temperature_K": 131, "curie_weiss_temperature_K": 131, "model_keeps_the_order": true, "magnon_bandwidth_meV": 56, "mean_spins_with_what_they_induce_μB": {"Sc1": 1.43}, "chief_couplings": [{"pair": "Sc1–Sc1", "distance_Å": 5.36, "neighbours": 4, "J_meV": 1.99}, {"pair": "Sc1–Sc1", "distance_Å": 5.92, "neighbours": 2, "J_meV": 1.94}, {"pair": "Sc1–Sc1", "distance_Å": 7.58, "neighbours": 4, "J_meV": 1.25}, {"pair": "Sc1–Sc1", "distance_Å": 7.98, "neighbours": 8, "J_meV": 0.78}, {"pair": "Sc1–Sc1", "distance_Å": 9.61, "neighbours": 8, "J_meV": 0.29}, {"pair": "Sc1–Sc1", "distance_Å": 11.98, "neighbours": 8, "J_meV": 0.25}]}, "ground_state": {"method": "r²SCAN", "program": "dft", "energy_above_hull_meV_per_atom": 23, "magnetic_order": "ferromagnetic"}, "notes_on_the_results": {"notes": ["In this calculation it is a metal. The moment on Sc2 (0.24 μB) counts as induced, and not as a spin. Induced moments are by Hirshfeld's partitioning.", "All of one atom's couplings add up to: Sc1 +33.9 meV. The model fades them out between 12 and 24 Å, and each sum is of the faded ones, though the chief couplings are given whole.", "In the model this order is stable against every small turn, so no spiral, canting or other order lies lower.", "The magnons are from linear spin-wave theory without anisotropy, and the stiffness D of ħω = Dq² is 628 meV Å². That is an exchange stiffness A of 2.1 pJ/m. But the long waves depend too much on distant couplings for that to be given as a value. The higher magnons would be broadened by the electrons' spin flips.", "The response is on a k-mesh of 343 points, with a smearing of 0.1 eV.", "A metal's distant couplings converge slowly. In our test on 142 metals of up to 16 atoms, by the force theorem, a k-mesh 1.5 times as fine, with the couplings faded out by 36 Å, changed the mean-field temperature by a median 1%. It changed those stiffnesses and magnon speeds that we would give as values by a median 3%, and one in ten by over 14%, and it reversed the order's stability against small turns in 9 of the metals.", "The remaining notes are on the crystal's structure and ground state.", "DFT often gives a metal weak moments that the real one lacks, so this one's may not be real."]}, "run_times": {"this_property": ["r²SCAN single point (16 atoms, 75 k-points, spin-polarised, light settings): 22 s on 4 vCPUs (Intel Xeon).", "r²SCAN single point with exchange couplings (16 atoms, 7×7×7 k-mesh, spin-polarised): 14 min on 16 vCPUs (Intel Xeon).", "UppASD, classical Heisenberg Monte Carlo temperature scan with the model's ground state and spin waves (2 spins and 340 couplings per cell, supercells of some thousands of spins): 2.8 min on 2 vCPUs (AMD EPYC).", "Together these used 3.9 vCPU-hours."]}}